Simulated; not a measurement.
{"molecule": "InCl(NMe3)", "what": "The cross section and rate for the ionisation of chloro(trimethylamine)indium by electrons, with its polarisability, in the gas", "formula": "C3H9ClInN", "ligands": {"NMe3": "trimethylamine"}, "about": "Each species is calculated as one molecule in vacuum, in its lowest form found. Molecules are chosen to fill series, and some have never been made.", "series": ["The ions of MCl(NMe3), in the gas", "The ions of In(NMe3)X, in the gas", "The ions of InClL (L neutral), in the gas", "The ions of InClₙ(NMe3), in the gas"], "method": {"structure": "The lowest form found of the neutral, a singlet, from starts that the learned potential OrbMol-v2 proposed. It was relaxed in ωB97X-D3(BJ), in PySCF.", "cross_section": "The binary-encounter-Bethe (BEB) model of Kim and Rudd (Phys. Rev. A 50, 3954), a formula with no fitted constant, on the binding and kinetic energies of Hartree–Fock orbitals from PySCF 2.15.1. Those are in def2-TZVP. The level with the largest share (95%) of the orbital that ωB97X-D3(BJ)'s ion lacks is moved to ωB97M-V's vertical ionisation energy, as is any that lies above that, and the others keep Hartree–Fock's energies, which are often too deep. The rates depend strongly on those levels, so they're rougher than the peak. It's the total over all the ions that a collision gives, but leaves out excitation followed by autoionisation. Orbitals of like energies are listed together. Atoms beyond Ne have that basis uncontracted, and SBKJC core potentials, after Huo and Kim (Chem. Phys. Lett. 319, 576). Ionisation from those cores is left out.", "on_G₀W₀'s_levels": "The same sum, on ωB97X-D3(BJ)'s orbitals in that basis, with their binding energies from PySCF's G₀W₀ (density-fitted, by analytic continuation), and with no level moved. Each estimates a band of the photoelectron spectrum, without spin–orbit coupling, though beyond about 20 eV a real band often breaks up into satellites. Levels that DFT puts deeper than 40 eV only keep DFT's energies, and are marked so. A level's make-up is Löwdin's, in the free atoms' orbitals.", "dipole_and_polarisability": "ωB97M-V without its VV10 term, in PySCF, with all electrons in x2c-TZVPPall and diffuse functions. The polarisability is the electronic part alone, from the dipole in small static fields."}, "checks_against_measurements": ["On 13 measured peak cross sections of main-group molecules (etchants, CO2 and halides of Si, Ga, Ge and Sn), BEB on Hartree–Fock's levels is off by a mean of 1.54 Å² (20.6%), and it misses the limits that were set beforehand (20% in values, 50% in their differences, and 85% of those with the right sign). Its mean signed error is -9.8%, and its largest is 3.71 Å². Its differences between related molecules are 38% off, and 10 of the 11 that are clearly not zero have the right sign. On those 13, BEB on G₀W₀'s levels is off by 22.7%, and misses the limits too. On 7 more (alcohols, oxides of nitrogen and C2H2), which are too few to judge, the two are off by 12.5% and 20.6%, or 16.1% and 19.5% with a rough value for SiMe4.", "The rates, and the cross sections away from the peak, aren't checked.", "On 240 measured photoelectron bands up to 20 eV, of 50 small closed-shell molecules with no metal (matched in order), G₀W₀ is off by a mean of 0.24 eV (1.6%) and at most 1.0 eV, which passes the limit of 3% that was set beforehand. On 58 measured first bands of closed shells, many with heavy atoms, G₀W₀ is off by a mean of 0.15 eV (1.3%) and at most 0.5 eV, which passes the limit of 3% that was set beforehand. Radicals' aren't checked.", "On 16 measured polarisabilities (of hydrides, halides, three metallocenes and OsO4), ωB97M-V is off by a mean of 0.31 Å³ (3.6%), which passes the limit of 6% that was set beforehand, as do its trends. It had no case like this one, so this counts as unchecked."], "vertical_ionisation_energy_eV": {"ωB97M-V": 8.16, "PBE0-D3(BJ)": 7.97, "r²SCAN-D4": 7.9, "B2GP-PLYP-D3(BJ)": 8.15, "CCSD(T)": 8.23}, "Hartree–Fock_orbitals_[binding_eV,kinetic_eV,electrons]": [[8.0, 21.1, 2, "moved to the ionisation energy"], [10.9, 26.2, 2], [11.0, 22.3, 2], [11.2, 35.5, 2], [13.1, 23.2, 2], [14.5, 35.2, 4], [14.8, 29.5, 2], [15.6, 27.8, 4], [17.9, 31.0, 4], [18.6, 26.7, 2], [22.7, 38.6, 2], [26.4, 65.2, 2], [26.6, 38.9, 2], [26.7, 46.7, 2], [27.3, 121.1, 8], [28.1, 65.7, 2], [34.4, 46.5, 2], [96.8, 89.5, 6], [144.1, 59.8, 2], [306.7, 435.9, 6], [424.5, 601.9, 2]], "BEB_cross_section_Å²": {"10 eV": 0.515, "12 eV": 1.37, "15 eV": 3.23, "20 eV": 6.94, "30 eV": 12.2, "50 eV": 16.8, "70 eV": 17.7, "100 eV": 17.2, "200 eV": 13.8, "500 eV": 8.19, "1000 eV": 5.01}, "its_peak": {"eV": 74, "Å²": 17.7}, "BEB_rate_coefficient_for_Maxwellian_electrons_m³_per_s": {"kT = 2 eV": {"value": 7.4e-16, "with_the_methods'_highest_and_lowest_ionisation_energies": [7.2e-16, 8.4e-16]}, "kT = 3 eV": {"value": 4.8e-15, "with_the_methods'_highest_and_lowest_ionisation_energies": [4.7e-15, 5.2e-15]}, "kT = 5 eV": {"value": 2.7e-14, "with_the_methods'_highest_and_lowest_ionisation_energies": [2.7e-14, 2.8e-14]}, "kT = 10 eV": {"value": 1.3e-13, "with_the_methods'_highest_and_lowest_ionisation_energies": [1.3e-13, 1.3e-13]}}, "on_G₀W₀'s_levels": {"G₀W₀_levels_[binding_eV,kinetic_eV,electrons,make-up]": [[8.2, 25.1, 2, "48% In 5s, 22% Cl 3p"], [10.0, 28.9, 2, "75% Cl 3p"], [10.2, 22.6, 2, "95% Cl 3p"], [10.2, 33.5, 2, "44% Cl 3p, 29% N 2p"], [12.4, 22.6, 2, "43% Cl 3p, 39% In 5s"], [13.6, 35.3, 4, "51% C 2p, 30% H 1s"], [13.9, 30.6, 2, "57% C 2p, 40% H 1s"], [14.7, 28.6, 4, "60% C 2p, 34% H 1s"], [16.7, 32.0, 4, "50% C 2p, 23% H 1s"], [17.0, 26.6, 2, "48% C 2p, 24% N 2p"], [20.4, 39.7, 2, "36% H 1s, 23% C 2s"], [22.7, 87.2, 2, "64% In 4d, 30% Cl 3s"], [23.7, 45.6, 2, "42% C 2s, 27% H 1s"], [23.7, 46.3, 2, "59% Cl 3s, 33% In 4d"], [23.7, 55.9, 2, "36% C 2s, 23% H 1s"], [23.8, 115.1, 8, "92% In 4d"], [29.4, 47.2, 2, "43% N 2s, 25% C 2s"], [84.5, 89.8, 6, "100% In 4p", "DFT's"], [127.6, 60.5, 2, "100% In 4s", "DFT's"], [280.6, 435.5, 6, "99% C 1s", "DFT's"], [393.3, 601.4, 2, "100% N 1s", "DFT's"]], "BEB_cross_section_Å²": {"10 eV": 0.437, "12 eV": 1.7, "15 eV": 3.95, "20 eV": 8.21, "30 eV": 14.2, "50 eV": 19.0, "70 eV": 19.9, "100 eV": 19.3, "200 eV": 15.3, "500 eV": 9.05, "1000 eV": 5.52}, "its_peak": {"eV": 71, "Å²": 19.9}, "BEB_rate_coefficient_for_Maxwellian_electrons_m³_per_s": {"kT = 2 eV": 8.5e-16, "kT = 3 eV": 5.7e-15, "kT = 5 eV": 3.2e-14, "kT = 10 eV": 1.5e-13}, "agreement": "Its first level, at 8.24 eV, is 1% above ωB97M-V's vertical ionisation energy. Its peak is 12% above that on Hartree–Fock's levels, and its rate at kT = 3 eV is 18% above theirs."}, "in_ωB97M-V": {"dipole_moment_D": 5.15, "mean_polarisability_Å³": 16.4}, "atoms_in_ωB97X-D3(BJ)_Å": "In 0.000 0.000 0.000; Cl -1.358 -0.652 -1.937; C -1.762 -2.652 0.948; N -1.732 -1.261 1.402; C -3.028 -0.612 1.199; C -1.303 -1.166 2.796; H -2.478 -3.256 1.538; H -2.044 -2.680 -0.113; H -0.760 -3.097 1.056; H -2.960 0.447 1.494; H -3.294 -0.662 0.135; H -3.822 -1.093 1.802; H -2.004 -1.686 3.478; H -0.305 -1.616 2.910; H -1.240 -0.109 3.096", "run_times": ["ωB97X-D3(BJ) relaxations of a neutral species, with its vibrations, and its single points in four functionals and with spin–orbit coupling, and its ions at that structure, its Hartree–Fock orbitals and its dipole in small fields, in PySCF (15 atoms): 955 s on 8 vCPUs (AMD EPYC).", "ωB97X-D3(BJ) single points of a neutral and its cation, with the neutral's Hartree–Fock orbitals and G0W0 levels, in PySCF (15 atoms): 125 s on 8 vCPUs (Intel Xeon)."]}